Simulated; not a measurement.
{"material": "amorphous W₅₅Ir₄₀Au₅", "nominal_atomic_percent": {"Au": 5.0, "Ir": 40.0, "W": 55.0}, "how_its_cells_were_made": "The learned potential PET-MAD-S 1.6 cooled 6 melts of about 100 atoms (starting temperature 2500 to 3300 K) at 22 to 68 K/ps, with its pressure corrected to DFT's, to 45% of their starting temperature, and then to 300 K in a few ps. VASP, in r²SCAN at one k-point, without spin, then relaxed each glass's atoms and volume at 0 K. So fast a quench leaves more disorder than a real glass has, and the composition may really crystallise or unmix.", "cell": "Number 1 of 5. One cell's values scatter about the glass's.", "atoms_in_the_cell": {"Au": 5, "Ir": 39, "W": 54}, "structure": {"method": "A learned potential's quench, relaxed in r²SCAN by VASP.", "cubic_cell_side_angstrom": 11.59, "positions_angstrom": {"Au": [[11.58, 1.25, 7.86], [4.21, 0.52, 2.4], [7.46, 6.16, 4.94], [5.97, 7.97, 3.47], [8.03, 0.84, 10.3]], "Ir": [[8.7, 1.76, 7.9], [8.55, 9.08, 2.62], [1.95, 8.18, 9.22], [2.17, 9.5, 1.69], [0.01, 3.71, 3.63], [3.19, 5.45, 6.48], [2.77, 5.8, 10.27], [5.75, 2.25, 7.48], [9.33, 3.84, 10.75], [5.16, 11.27, 7.65], [7.13, 4.47, 0.39], [11.41, 10.16, 5.17], [0.81, 8.16, 3.58], [1.58, 0.64, 9.98], [8.97, 2.83, 4.0], [10.66, 4.06, 8.49], [4.06, 8.2, 10.91], [2.55, 4.89, 3.7], [6.02, 9.73, 5.87], [3.43, 9.02, 6.93], [5.95, 8.87, 8.98], [9.87, 5.29, 4.79], [6.06, 1.87, 0.35], [5.28, 7.26, 6.18], [10.03, 0.26, 0.62], [1.0, 0.5, 1.06], [1.52, 3.6, 7.29], [1.36, 1.77, 5.3], [6.2, 3.16, 5.03], [7.34, 11.0, 1.0], [3.32, 11.06, 0.01], [10.96, 7.8, 9.87], [1.49, 7.45, 0.22], [10.04, 0.73, 5.59], [3.0, 7.39, 4.8], [5.37, 6.34, 1.26], [8.25, 5.52, 8.69], [1.69, 11.24, 3.56], [4.31, 1.43, 9.84]], "W": [[8.87, 6.42, 11.24], [8.58, 2.24, 1.22], [7.05, 4.3, 2.84], [8.56, 9.95, 5.21], [0.91, 10.3, 8.07], [0.75, 5.79, 5.4], [8.0, 6.68, 2.08], [6.63, 1.66, 2.94], [6.77, 8.36, 0.11], [0.16, 3.14, 0.91], [2.4, 11.13, 6.03], [3.68, 3.17, 5.54], [0.05, 5.34, 11.04], [10.17, 10.79, 9.46], [9.3, 9.44, 11.56], [2.96, 2.06, 0.36], [10.89, 1.88, 10.41], [3.37, 10.41, 9.17], [4.54, 3.36, 2.43], [2.55, 4.74, 1.02], [5.97, 6.23, 10.11], [6.37, 10.66, 3.53], [10.17, 6.47, 7.27], [3.75, 9.73, 4.09], [4.65, 0.74, 5.16], [10.79, 3.17, 6.07], [3.21, 7.21, 2.26], [5.73, 10.85, 10.65], [11.09, 10.15, 2.38], [8.42, 8.33, 9.34], [7.42, 0.8, 5.73], [8.31, 3.87, 6.57], [10.63, 7.65, 1.19], [0.94, 5.96, 8.24], [4.09, 4.05, 8.6], [6.07, 5.06, 7.32], [2.17, 2.3, 2.96], [9.77, 4.65, 1.86], [4.62, 4.02, 11.18], [11.14, 1.24, 3.15], [8.83, 0.19, 3.23], [1.59, 3.38, 9.89], [10.15, 9.18, 7.29], [10.03, 7.85, 4.5], [7.77, 8.0, 6.86], [4.92, 5.48, 4.25], [3.04, 1.5, 7.59], [4.87, 9.53, 1.5], [6.82, 3.24, 9.6], [0.52, 5.92, 2.4], [4.14, 6.94, 8.43], [0.98, 8.14, 6.49], [7.8, 10.75, 7.92], [0.61, 9.88, 11.1]]}}, "density": {"method": "The volume that VASP's r²SCAN gave after the learned potential's quench.", "known_error": "Against 31 measured amorphous metals it was 3% high on average, and its root-mean-square error in a change was 9%.", "g_per_cm3": 19.6}, "resistivity": {"method": "Calculated by the Kubo–Greenwood formula, in r²SCAN without spin, by our plane-wave PAW DFT code, at 500 eV on a shifted 3×3×3 mesh. The formula's delta function is broadened to a half-width of 0.1 eV at 1/e of its height. The conductivity is averaged over the axes. The structure is VASP's relaxed one, with no thermal motion, so the temperature enters only by the Fermi function. Spin–orbit coupling, localisation beyond the cell, and a real sample's impurities, voids and surfaces are left out.", "known_error": "It narrowly missed our bar on 93 measured amorphous metals with under 40% of Mn, Fe and Co. It was about 10% low on average, and the root-mean-square error of the logarithm was 26% (32% among films), against 53% for one constant. By a split made afterwards, the 71 that are based on transition metals give 21% against 28%, with 83% of clearly different pairs in the right order, where our bar is 85%. All ten that measure over 300 µΩ cm came out at 0.4 to 0.7 of that. Only one of the 93 held nitrogen, and none was a boride or phosphide of an early transition metal.", "cautions": ["Some of these results are doubtful; see the notes after them."], "at_300_k_microohm_cm": 169.0, "at_other_broadenings_microohm_cm": {"0.05 eV": 176.0, "0.2 eV": 159.0, "0.4 eV": 149.0}, "notes_on_the_results": {"cautions": ["In this cell, the program found no broadening at which the conductivity is level at 300 K.", "Among the checked alloys that were calculated at 100 to 200 µΩ cm, one constant did as well as this method (22%), so a small difference from another such alloy may not be real."]}}, "density_of_states": {"method": "Our sums over the same levels, in r²SCAN without spin, by our plane-wave PAW DFT code, each broadened by exp(−x²/s²) with s = 0.15 eV, and counting both spins.", "known_error": "It wasn't checked against measurements. A measured Sommerfeld coefficient is larger than the bare one, by the electrons' coupling to vibrations and spins.", "at_the_fermi_level_per_ev_and_atom": 0.66}, "run_times": ["r²SCAN ground state and Kubo–Greenwood sums in our DFT code (98 atoms): 353 s on 16 vCPUs (AMD EPYC)."]}